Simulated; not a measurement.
{"series": "on α-cristobalite SiO₂(101) with 4.9 single silanols per nm²: first SiMe₂L₂ binds at O–H and loses L as HL; and in this step H₂O replaces the grafted group's L with OH, releasing HL", "what_changes": "the ligand L", "about": "These values are gathered from the members' own records, and the series may have further members that aren't given here. A pair of members is compared in the methods that have both. The methods disagree on it if two put it in opposite orders, each by more than any stated margin, and it's otherwise too close to tell if one is within that margin. Signs are counted likewise. A percentage is null where the mean size is within the margin. Agreement between methods doesn't show that they're right.", "quantities": [{"quantity": "the barrier from the lowest earlier minimum on the surface to the saddle, in eV", "methods_and_checks": ["Plane-wave PAW DFT on slabs in VASP 6.6.1, with no zero-point terms. A learned potential proposed the structures, r²SCAN+rVV10 converged them, and any other method is a single point on those. This sort of step missed our check against measurements. Against 4 measured apparent activation energies, of silanes with silica's OH and of water with Al–CH₃, with zero-point terms added, r²SCAN+rVV10 was off by 0.27 eV on average (31% of their mean size), and too low in 2. On the same structures the error was 0.26 eV (30%) in HSE06-D3(BJ), 0.28 eV (33%) in rev-vdW-DF2, 0.48 eV (56%) in RPBE. Of 5 differences over 0.3 eV between those cases, r²SCAN+rVV10 had the right sign in 3, and was off by 0.45 eV (55%) on average. One reference was measured in supercritical CO₂, and one is our slope through two measured rates. No barrier of a metal precursor, or on a nitride, was checked. As a rough test of energies, one molecule's ligand exchanges in r²SCAN+rVV10 released this share of a whole cycle's measured heat, which includes the film's condensation: 72% for Al₂O₃. These checks, and any counts of repeated searches, are from calculations in our DFT code, another code. On our DFT code's structures for 81 cases, VASP's barriers and energies differed from that code's by a mean 0.016 eV in r²SCAN+rVV10 (1.4% of their mean size), by 0.009 eV or less in HSE06-D3(BJ) and RPBE (under 1%), and by 0.031 eV in rev-vdW-DF2 (3%). In the 38 quickest of 64 cases that were repeated whole, r²SCAN+rVV10's values differed by a median 0.013 eV (1%). But three of those searches ended with another path or site, and had values up to fourfold, or 1.5 eV, apart. RPBE has no dispersion term, so can put a state that dispersion binds, as it does a large adsorbed molecule, far too high. The methods' agreement is therefore also counted without it. A value “on a cluster” is a hybrid's on the slab, corrected to the named method on a cluster that is cut from it, and so isn't independent of that hybrid's."], "members": [{"member": "Cl", "note": "Its own record lists a doubt.", "r²SCAN+rVV10": 1.01, "CCSD(T) on a cluster": 1.14, "HSE06-D3(BJ)": 1.11, "rev-vdW-DF2": 1.02, "RPBE": 1.26, "ωB97M-V on a cluster": 1.09}, {"member": "H", "r²SCAN+rVV10": 1.43, "CCSD(T) on a cluster": 1.73, "HSE06-D3(BJ)": 1.52, "rev-vdW-DF2": 1.44, "RPBE": 1.63, "ωB97M-V on a cluster": 1.65}, {"member": "OMe", "note": "Its own record lists a doubt.", "r²SCAN+rVV10": 1.26, "CCSD(T) on a cluster": 1.53, "HSE06-D3(BJ)": 1.43, "rev-vdW-DF2": 1.25, "RPBE": 1.62, "ωB97M-V on a cluster": 1.48}], "agreement": {"margin": 0.03, "all methods but CCSD(T) on a cluster and RPBE and ωB97M-V on a cluster": {"on_each_member's_sign": {"agree": 3, "disagree": 0}, "on_each_pair's_order": {"agree": 3, "disagree": 0}}, "all methods": {"on_each_member's_sign": {"agree": 3, "disagree": 0}, "on_each_pair's_order": {"agree": 2, "disagree": 0, "too_close_to_tell": 1}}, "HSE06-D3(BJ) against r²SCAN+rVV10": {"on_each_member's_sign": {"agree": 3, "disagree": 0}, "on_each_pair's_order": {"agree": 3, "disagree": 0}, "mean_difference": 0.12, "mean_absolute_difference_as_percent_of_the_mean_size": 9.7, "mean_absolute_difference_in_changes_between_members_as_percent_of_their_mean_size": 19.0}, "rev-vdW-DF2 against r²SCAN+rVV10": {"on_each_member's_sign": {"agree": 3, "disagree": 0}, "on_each_pair's_order": {"agree": 3, "disagree": 0}, "mean_difference": 0.00333, "mean_absolute_difference_as_percent_of_the_mean_size": 0.8, "mean_absolute_difference_in_changes_between_members_as_percent_of_their_mean_size": 4.8}, "CCSD(T) on a cluster against r²SCAN+rVV10": {"on_each_member's_sign": {"agree": 3, "disagree": 0}, "on_each_pair's_order": {"agree": 3, "disagree": 0}, "mean_difference": 0.233, "mean_absolute_difference_as_percent_of_the_mean_size": 18.9, "mean_absolute_difference_in_changes_between_members_as_percent_of_their_mean_size": 40.5}, "RPBE against r²SCAN+rVV10": {"on_each_member's_sign": {"agree": 3, "disagree": 0}, "on_each_pair's_order": {"agree": 2, "disagree": 0, "too_close_to_tell": 1}, "mean_difference": 0.27, "mean_absolute_difference_as_percent_of_the_mean_size": 21.9, "mean_absolute_difference_in_changes_between_members_as_percent_of_their_mean_size": 38.1}, "ωB97M-V on a cluster against r²SCAN+rVV10": {"on_each_member's_sign": {"agree": 3, "disagree": 0}, "on_each_pair's_order": {"agree": 3, "disagree": 0}, "mean_difference": 0.173, "mean_absolute_difference_as_percent_of_the_mean_size": 14.1, "mean_absolute_difference_in_changes_between_members_as_percent_of_their_mean_size": 33.3}}}, {"quantity": "the largest rise on the whole way from the reactants to the products, any desorption included, in eV", "methods_and_checks": ["Plane-wave PAW DFT on slabs in VASP 6.6.1, with no zero-point terms. A learned potential proposed the structures, r²SCAN+rVV10 converged them, and any other method is a single point on those. This sort of step missed our check against measurements. Against 4 measured apparent activation energies, of silanes with silica's OH and of water with Al–CH₃, with zero-point terms added, r²SCAN+rVV10 was off by 0.27 eV on average (31% of their mean size), and too low in 2. On the same structures the error was 0.26 eV (30%) in HSE06-D3(BJ), 0.28 eV (33%) in rev-vdW-DF2, 0.48 eV (56%) in RPBE. Of 5 differences over 0.3 eV between those cases, r²SCAN+rVV10 had the right sign in 3, and was off by 0.45 eV (55%) on average. One reference was measured in supercritical CO₂, and one is our slope through two measured rates. No barrier of a metal precursor, or on a nitride, was checked. As a rough test of energies, one molecule's ligand exchanges in r²SCAN+rVV10 released this share of a whole cycle's measured heat, which includes the film's condensation: 72% for Al₂O₃. These checks, and any counts of repeated searches, are from calculations in our DFT code, another code. On our DFT code's structures for 81 cases, VASP's barriers and energies differed from that code's by a mean 0.016 eV in r²SCAN+rVV10 (1.4% of their mean size), by 0.009 eV or less in HSE06-D3(BJ) and RPBE (under 1%), and by 0.031 eV in rev-vdW-DF2 (3%). In the 38 quickest of 64 cases that were repeated whole, r²SCAN+rVV10's values differed by a median 0.013 eV (1%). But three of those searches ended with another path or site, and had values up to fourfold, or 1.5 eV, apart. RPBE has no dispersion term, so can put a state that dispersion binds, as it does a large adsorbed molecule, far too high. The methods' agreement is therefore also counted without it. A value “on a cluster” is a hybrid's on the slab, corrected to the named method on a cluster that is cut from it, and so isn't independent of that hybrid's."], "members": [{"member": "Cl", "note": "Its own record lists a doubt.", "r²SCAN+rVV10": 1.01, "CCSD(T) on a cluster": 1.14, "HSE06-D3(BJ)": 1.11, "rev-vdW-DF2": 1.02, "RPBE": 1.26, "ωB97M-V on a cluster": 1.09}, {"member": "H", "r²SCAN+rVV10": 1.43, "CCSD(T) on a cluster": 1.73, "HSE06-D3(BJ)": 1.52, "rev-vdW-DF2": 1.44, "RPBE": 1.63, "ωB97M-V on a cluster": 1.65}, {"member": "OMe", "note": "Its own record lists a doubt.", "r²SCAN+rVV10": 1.26, "CCSD(T) on a cluster": 1.53, "HSE06-D3(BJ)": 1.43, "rev-vdW-DF2": 1.25, "RPBE": 1.62, "ωB97M-V on a cluster": 1.48}], "agreement": {"margin": 0.03, "all methods but CCSD(T) on a cluster and RPBE and ωB97M-V on a cluster": {"on_each_member's_sign": {"agree": 3, "disagree": 0}, "on_each_pair's_order": {"agree": 3, "disagree": 0}}, "all methods": {"on_each_member's_sign": {"agree": 3, "disagree": 0}, "on_each_pair's_order": {"agree": 2, "disagree": 0, "too_close_to_tell": 1}}, "HSE06-D3(BJ) against r²SCAN+rVV10": {"on_each_member's_sign": {"agree": 3, "disagree": 0}, "on_each_pair's_order": {"agree": 3, "disagree": 0}, "mean_difference": 0.12, "mean_absolute_difference_as_percent_of_the_mean_size": 9.7, "mean_absolute_difference_in_changes_between_members_as_percent_of_their_mean_size": 19.0}, "rev-vdW-DF2 against r²SCAN+rVV10": {"on_each_member's_sign": {"agree": 3, "disagree": 0}, "on_each_pair's_order": {"agree": 3, "disagree": 0}, "mean_difference": 0.00333, "mean_absolute_difference_as_percent_of_the_mean_size": 0.8, "mean_absolute_difference_in_changes_between_members_as_percent_of_their_mean_size": 4.8}, "CCSD(T) on a cluster against r²SCAN+rVV10": {"on_each_member's_sign": {"agree": 3, "disagree": 0}, "on_each_pair's_order": {"agree": 3, "disagree": 0}, "mean_difference": 0.233, "mean_absolute_difference_as_percent_of_the_mean_size": 18.9, "mean_absolute_difference_in_changes_between_members_as_percent_of_their_mean_size": 40.5}, "RPBE against r²SCAN+rVV10": {"on_each_member's_sign": {"agree": 3, "disagree": 0}, "on_each_pair's_order": {"agree": 2, "disagree": 0, "too_close_to_tell": 1}, "mean_difference": 0.27, "mean_absolute_difference_as_percent_of_the_mean_size": 21.9, "mean_absolute_difference_in_changes_between_members_as_percent_of_their_mean_size": 38.1}, "ωB97M-V on a cluster against r²SCAN+rVV10": {"on_each_member's_sign": {"agree": 3, "disagree": 0}, "on_each_pair's_order": {"agree": 3, "disagree": 0}, "mean_difference": 0.173, "mean_absolute_difference_as_percent_of_the_mean_size": 14.1, "mean_absolute_difference_in_changes_between_members_as_percent_of_their_mean_size": 33.3}}}, {"quantity": "the saddle's energy from the gas, in eV", "methods_and_checks": ["Plane-wave PAW DFT on slabs in VASP 6.6.1, with no zero-point terms. A learned potential proposed the structures, r²SCAN+rVV10 converged them, and any other method is a single point on those. This sort of step missed our check against measurements. Against 4 measured apparent activation energies, of silanes with silica's OH and of water with Al–CH₃, with zero-point terms added, r²SCAN+rVV10 was off by 0.27 eV on average (31% of their mean size), and too low in 2. On the same structures the error was 0.26 eV (30%) in HSE06-D3(BJ), 0.28 eV (33%) in rev-vdW-DF2, 0.48 eV (56%) in RPBE. Of 5 differences over 0.3 eV between those cases, r²SCAN+rVV10 had the right sign in 3, and was off by 0.45 eV (55%) on average. One reference was measured in supercritical CO₂, and one is our slope through two measured rates. No barrier of a metal precursor, or on a nitride, was checked. As a rough test of energies, one molecule's ligand exchanges in r²SCAN+rVV10 released this share of a whole cycle's measured heat, which includes the film's condensation: 72% for Al₂O₃. These checks, and any counts of repeated searches, are from calculations in our DFT code, another code. On our DFT code's structures for 81 cases, VASP's barriers and energies differed from that code's by a mean 0.016 eV in r²SCAN+rVV10 (1.4% of their mean size), by 0.009 eV or less in HSE06-D3(BJ) and RPBE (under 1%), and by 0.031 eV in rev-vdW-DF2 (3%). In the 38 quickest of 64 cases that were repeated whole, r²SCAN+rVV10's values differed by a median 0.013 eV (1%). But three of those searches ended with another path or site, and had values up to fourfold, or 1.5 eV, apart. RPBE has no dispersion term, so can put a state that dispersion binds, as it does a large adsorbed molecule, far too high. The methods' agreement is therefore also counted without it. A value “on a cluster” is a hybrid's on the slab, corrected to the named method on a cluster that is cut from it, and so isn't independent of that hybrid's."], "members": [{"member": "Cl", "note": "Its own record lists a doubt.", "r²SCAN+rVV10": 0.26, "CCSD(T) on a cluster": 0.44, "HSE06-D3(BJ)": 0.38, "rev-vdW-DF2": 0.31, "RPBE": 0.92, "ωB97M-V on a cluster": 0.37}, {"member": "H", "r²SCAN+rVV10": 0.72, "CCSD(T) on a cluster": 1.11, "HSE06-D3(BJ)": 0.87, "rev-vdW-DF2": 0.79, "RPBE": 1.36, "ωB97M-V on a cluster": 1.01}, {"member": "OMe", "note": "Its own record lists a doubt.", "r²SCAN+rVV10": 0.46, "CCSD(T) on a cluster": 0.76, "HSE06-D3(BJ)": 0.65, "rev-vdW-DF2": 0.51, "RPBE": 1.2, "ωB97M-V on a cluster": 0.7}], "agreement": {"margin": 0.03, "all methods but CCSD(T) on a cluster and RPBE and ωB97M-V on a cluster": {"on_each_member's_sign": {"agree": 3, "disagree": 0}, "on_each_pair's_order": {"agree": 3, "disagree": 0}}, "all methods": {"on_each_member's_sign": {"agree": 3, "disagree": 0}, "on_each_pair's_order": {"agree": 3, "disagree": 0}}, "HSE06-D3(BJ) against r²SCAN+rVV10": {"on_each_member's_sign": {"agree": 3, "disagree": 0}, "on_each_pair's_order": {"agree": 3, "disagree": 0}, "mean_difference": 0.153, "mean_absolute_difference_as_percent_of_the_mean_size": 31.9, "mean_absolute_difference_in_changes_between_members_as_percent_of_their_mean_size": 15.2}, "rev-vdW-DF2 against r²SCAN+rVV10": {"on_each_member's_sign": {"agree": 3, "disagree": 0}, "on_each_pair's_order": {"agree": 3, "disagree": 0}, "mean_difference": 0.0567, "mean_absolute_difference_as_percent_of_the_mean_size": 11.8, "mean_absolute_difference_in_changes_between_members_as_percent_of_their_mean_size": 4.3}, "CCSD(T) on a cluster against r²SCAN+rVV10": {"on_each_member's_sign": {"agree": 3, "disagree": 0}, "on_each_pair's_order": {"agree": 3, "disagree": 0}, "mean_difference": 0.29, "mean_absolute_difference_as_percent_of_the_mean_size": 60.4, "mean_absolute_difference_in_changes_between_members_as_percent_of_their_mean_size": 45.7}, "RPBE against r²SCAN+rVV10": {"on_each_member's_sign": {"agree": 3, "disagree": 0}, "on_each_pair's_order": {"agree": 3, "disagree": 0}, "mean_difference": 0.68, "mean_absolute_difference_as_percent_of_the_mean_size": 141.7, "mean_absolute_difference_in_changes_between_members_as_percent_of_their_mean_size": 21.7}, "ωB97M-V on a cluster against r²SCAN+rVV10": {"on_each_member's_sign": {"agree": 3, "disagree": 0}, "on_each_pair's_order": {"agree": 3, "disagree": 0}, "mean_difference": 0.213, "mean_absolute_difference_as_percent_of_the_mean_size": 44.4, "mean_absolute_difference_in_changes_between_members_as_percent_of_their_mean_size": 39.1}}}, {"quantity": "the adsorption energy, in eV", "methods_and_checks": ["Plane-wave PAW DFT on slabs in VASP 6.6.1, with no zero-point terms. A learned potential proposed the structures, r²SCAN+rVV10 converged them, and any other method is a single point on those. This sort of step missed our check against measurements. Against 4 measured apparent activation energies, of silanes with silica's OH and of water with Al–CH₃, with zero-point terms added, r²SCAN+rVV10 was off by 0.27 eV on average (31% of their mean size), and too low in 2. On the same structures the error was 0.26 eV (30%) in HSE06-D3(BJ), 0.28 eV (33%) in rev-vdW-DF2, 0.48 eV (56%) in RPBE. Of 5 differences over 0.3 eV between those cases, r²SCAN+rVV10 had the right sign in 3, and was off by 0.45 eV (55%) on average. One reference was measured in supercritical CO₂, and one is our slope through two measured rates. No barrier of a metal precursor, or on a nitride, was checked. As a rough test of energies, one molecule's ligand exchanges in r²SCAN+rVV10 released this share of a whole cycle's measured heat, which includes the film's condensation: 72% for Al₂O₃. These checks, and any counts of repeated searches, are from calculations in our DFT code, another code. On our DFT code's structures for 81 cases, VASP's barriers and energies differed from that code's by a mean 0.016 eV in r²SCAN+rVV10 (1.4% of their mean size), by 0.009 eV or less in HSE06-D3(BJ) and RPBE (under 1%), and by 0.031 eV in rev-vdW-DF2 (3%). In the 38 quickest of 64 cases that were repeated whole, r²SCAN+rVV10's values differed by a median 0.013 eV (1%). But three of those searches ended with another path or site, and had values up to fourfold, or 1.5 eV, apart. RPBE has no dispersion term, so can put a state that dispersion binds, as it does a large adsorbed molecule, far too high. The methods' agreement is therefore also counted without it. A value “on a cluster” is a hybrid's on the slab, corrected to the named method on a cluster that is cut from it, and so isn't independent of that hybrid's."], "members": [{"member": "Cl", "note": "Its own record lists a doubt.", "r²SCAN+rVV10": -0.75, "CCSD(T) on a cluster": -0.7, "HSE06-D3(BJ)": -0.73, "rev-vdW-DF2": -0.71, "RPBE": -0.34, "ωB97M-V on a cluster": -0.71}, {"member": "H", "r²SCAN+rVV10": -0.71, "CCSD(T) on a cluster": -0.62, "HSE06-D3(BJ)": -0.65, "rev-vdW-DF2": -0.65, "RPBE": -0.27, "ωB97M-V on a cluster": -0.64}, {"member": "OMe", "note": "Its own record lists a doubt.", "r²SCAN+rVV10": -0.8, "CCSD(T) on a cluster": -0.77, "HSE06-D3(BJ)": -0.78, "rev-vdW-DF2": -0.73, "RPBE": -0.42, "ωB97M-V on a cluster": -0.78}], "agreement": {"margin": 0.03, "all methods but CCSD(T) on a cluster and RPBE and ωB97M-V on a cluster": {"on_each_member's_sign": {"agree": 3, "disagree": 0}, "on_each_pair's_order": {"agree": 2, "disagree": 0, "too_close_to_tell": 1}}, "all methods": {"on_each_member's_sign": {"agree": 3, "disagree": 0}, "on_each_pair's_order": {"agree": 2, "disagree": 0, "too_close_to_tell": 1}}, "HSE06-D3(BJ) against r²SCAN+rVV10": {"on_each_member's_sign": {"agree": 3, "disagree": 0}, "on_each_pair's_order": {"agree": 3, "disagree": 0}, "mean_difference": 0.0333, "mean_absolute_difference_as_percent_of_the_mean_size": 4.4, "mean_absolute_difference_in_changes_between_members_as_percent_of_their_mean_size": 44.4}, "rev-vdW-DF2 against r²SCAN+rVV10": {"on_each_member's_sign": {"agree": 3, "disagree": 0}, "on_each_pair's_order": {"agree": 2, "disagree": 0, "too_close_to_tell": 1}, "mean_difference": 0.0567, "mean_absolute_difference_as_percent_of_the_mean_size": 7.5, "mean_absolute_difference_in_changes_between_members_as_percent_of_their_mean_size": 33.3}, "CCSD(T) on a cluster against r²SCAN+rVV10": {"on_each_member's_sign": {"agree": 3, "disagree": 0}, "on_each_pair's_order": {"agree": 3, "disagree": 0}, "mean_difference": 0.0567, "mean_absolute_difference_as_percent_of_the_mean_size": 7.5, "mean_absolute_difference_in_changes_between_members_as_percent_of_their_mean_size": 66.7}, "RPBE against r²SCAN+rVV10": {"on_each_member's_sign": {"agree": 3, "disagree": 0}, "on_each_pair's_order": {"agree": 3, "disagree": 0}, "mean_difference": 0.41, "mean_absolute_difference_as_percent_of_the_mean_size": 54.4, "mean_absolute_difference_in_changes_between_members_as_percent_of_their_mean_size": 66.7}, "ωB97M-V on a cluster against r²SCAN+rVV10": {"on_each_member's_sign": {"agree": 3, "disagree": 0}, "on_each_pair's_order": {"agree": 3, "disagree": 0}, "mean_difference": 0.0433, "mean_absolute_difference_as_percent_of_the_mean_size": 5.8, "mean_absolute_difference_in_changes_between_members_as_percent_of_their_mean_size": 55.6}}}, {"quantity": "the reaction energy, in eV", "methods_and_checks": ["Plane-wave PAW DFT on slabs in VASP 6.6.1, with no zero-point terms. A learned potential proposed the structures, r²SCAN+rVV10 converged them, and any other method is a single point on those. This sort of step missed our check against measurements. Against 4 measured apparent activation energies, of silanes with silica's OH and of water with Al–CH₃, with zero-point terms added, r²SCAN+rVV10 was off by 0.27 eV on average (31% of their mean size), and too low in 2. On the same structures the error was 0.26 eV (30%) in HSE06-D3(BJ), 0.28 eV (33%) in rev-vdW-DF2, 0.48 eV (56%) in RPBE. Of 5 differences over 0.3 eV between those cases, r²SCAN+rVV10 had the right sign in 3, and was off by 0.45 eV (55%) on average. One reference was measured in supercritical CO₂, and one is our slope through two measured rates. No barrier of a metal precursor, or on a nitride, was checked. As a rough test of energies, one molecule's ligand exchanges in r²SCAN+rVV10 released this share of a whole cycle's measured heat, which includes the film's condensation: 72% for Al₂O₃. These checks, and any counts of repeated searches, are from calculations in our DFT code, another code. On our DFT code's structures for 81 cases, VASP's barriers and energies differed from that code's by a mean 0.016 eV in r²SCAN+rVV10 (1.4% of their mean size), by 0.009 eV or less in HSE06-D3(BJ) and RPBE (under 1%), and by 0.031 eV in rev-vdW-DF2 (3%). In the 38 quickest of 64 cases that were repeated whole, r²SCAN+rVV10's values differed by a median 0.013 eV (1%). But three of those searches ended with another path or site, and had values up to fourfold, or 1.5 eV, apart. RPBE has no dispersion term, so can put a state that dispersion binds, as it does a large adsorbed molecule, far too high. The methods' agreement is therefore also counted without it. A value “on a cluster” is a hybrid's on the slab, corrected to the named method on a cluster that is cut from it, and so isn't independent of that hybrid's."], "members": [{"member": "Cl", "note": "Its own record lists a doubt.", "r²SCAN+rVV10": -0.2, "CCSD(T) on a cluster": -0.18, "HSE06-D3(BJ)": -0.11, "rev-vdW-DF2": -0.15, "RPBE": -0.06, "ωB97M-V on a cluster": -0.15}, {"member": "H", "r²SCAN+rVV10": -1.46, "CCSD(T) on a cluster": -1.35, "HSE06-D3(BJ)": -1.29, "rev-vdW-DF2": -1.35, "RPBE": -1.08, "ωB97M-V on a cluster": -1.37}, {"member": "OMe", "note": "Its own record lists a doubt.", "r²SCAN+rVV10": -0.02, "CCSD(T) on a cluster": 0.04, "HSE06-D3(BJ)": -0.03, "rev-vdW-DF2": 0.02, "RPBE": -0.1, "ωB97M-V on a cluster": 0.01}], "agreement": {"margin": 0.03, "all methods but CCSD(T) on a cluster and RPBE and ωB97M-V on a cluster": {"on_each_member's_sign": {"agree": 2, "disagree": 0, "too_close_to_tell": 1}, "on_each_pair's_order": {"agree": 3, "disagree": 0}}, "all methods": {"on_each_member's_sign": {"agree": 2, "disagree": 1}, "on_each_pair's_order": {"agree": 2, "disagree": 1}}, "HSE06-D3(BJ) against r²SCAN+rVV10": {"on_each_member's_sign": {"agree": 2, "disagree": 0, "too_close_to_tell": 1}, "on_each_pair's_order": {"agree": 3, "disagree": 0}, "mean_difference": 0.0833, "mean_absolute_difference_as_percent_of_the_mean_size": 16.1, "mean_absolute_difference_in_changes_between_members_as_percent_of_their_mean_size": 12.5}, "rev-vdW-DF2 against r²SCAN+rVV10": {"on_each_member's_sign": {"agree": 2, "disagree": 0, "too_close_to_tell": 1}, "on_each_pair's_order": {"agree": 3, "disagree": 0}, "mean_difference": 0.0667, "mean_absolute_difference_as_percent_of_the_mean_size": 11.9, "mean_absolute_difference_in_changes_between_members_as_percent_of_their_mean_size": 4.9}, "CCSD(T) on a cluster against r²SCAN+rVV10": {"on_each_member's_sign": {"agree": 2, "disagree": 0, "too_close_to_tell": 1}, "on_each_pair's_order": {"agree": 3, "disagree": 0}, "mean_difference": 0.0633, "mean_absolute_difference_as_percent_of_the_mean_size": 11.3, "mean_absolute_difference_in_changes_between_members_as_percent_of_their_mean_size": 6.2}, "RPBE against r²SCAN+rVV10": {"on_each_member's_sign": {"agree": 2, "disagree": 0, "too_close_to_tell": 1}, "on_each_pair's_order": {"agree": 2, "disagree": 1}, "mean_difference": 0.147, "mean_absolute_difference_as_percent_of_the_mean_size": 35.7, "mean_absolute_difference_in_changes_between_members_as_percent_of_their_mean_size": 31.9}, "ωB97M-V on a cluster against r²SCAN+rVV10": {"on_each_member's_sign": {"agree": 2, "disagree": 0, "too_close_to_tell": 1}, "on_each_pair's_order": {"agree": 3, "disagree": 0}, "mean_difference": 0.0567, "mean_absolute_difference_as_percent_of_the_mean_size": 10.1, "mean_absolute_difference_in_changes_between_members_as_percent_of_their_mean_size": 4.2}}}]}